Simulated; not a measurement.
{"formula": "NiIr3", "space_group": "Pmmm", "property": "plasma frequency and Fermi velocity", "method": {"name": "r²SCAN", "program": "The DFT code and BoltzTraP2 26.3.1", "known_error": "In our tests on 28 metals, its plasma frequencies missed the measured ones by 13% in the median and were mostly too high, most of all in the magnets Fe and FeSn, at 1.7 and 2.6 times the measured."}, "notes": ["BoltzTraP2 interpolated the bands from 5850 irreducible k-points. The sums over the Fermi surface are at 300 K, without spin–orbit coupling. The plasma frequency is Drude's, unscreened. All electrons are taken to have one mean free path λ, which isn't calculated. Correlations that make electrons heavier are left out.", "These are the figures of the magnetic order that is given, and can change much with that order."], "caution": "The crystal's structure or ground state is in some doubt; see the notes after the results.", "values": {"plasma_frequency_eV": 5.63, "rms_fermi_velocity_1e5_m_per_s": 4.3, "resistivity_times_mean_free_path_1e-16_ohm_m2": 7.59, "lowest_plasma_frequency_eV": 4.75, "highest_plasma_frequency_eV": 6.03, "resistivity_times_mean_free_path_along_best_axis_1e-16_ohm_m2": 6.72, "resistivity_times_mean_free_path_along_worst_axis_1e-16_ohm_m2": 9.26}, "structure": {"cell": {"a": 2.698, "b": 3.738, "c": 5.311}, "sites": [["Ni", "1a", 0, 0, 0], ["Ir", "1c", 0, 0, 0.5], ["Ir", "2t", 0.5, 0.5, 0.2435]], "relaxed_in": "r²SCAN", "starting_structure": "a calculated one from the Alexandria database"}, "ground_state": {"method": "r²SCAN", "program": "dft", "energy_above_hull_meV_per_atom": 25, "magnetic_order": "antiferromagnetic"}, "notes_on_the_results": {"notes": ["The plasma frequency is 6.03 eV along a, 6.01 along c and 4.75 along b, with a root mean square of 5.63. On their own k-mesh, these sums have 0.88 states per eV and atom at the Fermi level.", "The resistivity times λ is 6.72 × 10⁻¹⁶ Ω m² along c, 7.23 along a and 9.26 along b, with a harmonic mean of 7.59.", "The remaining notes are on the crystal's structure and ground state.", "Another structure of this formula, one from the Materials Project in space group I4/mmm, lies 6 meV per atom below the crystal.", "DFT often gives a metal weak moments that the real one lacks, so this one's may not be real."]}, "run_times": {"this_property": ["r²SCAN single point with band energies, 22 runs (8 atoms, 1,944 k-points, spin-polarised): from 30 s (bands at 125 k-points) to 55 s (bands at 320 k-points) on 16 vCPUs (AMD EPYC), summing to 15 min.", "BoltzTraP2, band interpolation and Boltzmann transport, 4 runs (8 atoms): from 12 s (20 bands, 125 irreducible k-points) to 43 s (22 bands, 2,106 irreducible k-points) on 4 vCPUs (AMD EPYC), summing to 92 s.", "BoltzTraP2, band interpolation and Boltzmann transport (8 atoms, 22 bands, 5,850 irreducible k-points): 5.2 min on 32 vCPUs (AMD EPYC).", "Together these used 7.0 vCPU-hours."]}}